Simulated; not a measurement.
{"formula": "Er2Pd2Pb", "space_group": "P4/mbm", "property": "orbital make-up of the electronic states", "method": {"name": "r²SCAN, with Löwdin's projections of the states", "program": "our DFT code", "known_error": "In our tests on 61 crystals, our DFT code and VASP agreed within 0.05 eV on a centre and 1 point on a share nine times in ten, but another choice of orbitals often changes a share by 10 to 60% of itself, and typically moves a centre by 0.1 eV, or by 0.3 for an early metal's d and 0.7 for a metal's p."}, "notes": ["Our DFT code projects the states on free atoms' orbitals, made orthogonal by Löwdin's method, and our own script averages over energy, so counts and shares are approximate.", "A shell's centre is the mean energy of the middle 80% of its filled states, over all its element's atoms, and its marks are the means around their 10% and 90% points. Its count includes its share of the bonds, so a formally empty shell has one too.", "Energies are from the Fermi level, and states are counted down to −12 eV, or −17 for Er 5d, Pb 6s and Pb 6p. A shell may have gaps between its marks, so its centre is a mean and needn't be a level. Weight in a distant band can pull a mark far out, and the centre too.", "Densities of states are of both spins, and are converged to about 5%, except beside narrow peaks and in dips. Those at the Fermi level are averaged over about 0.1 eV, so beside a steep edge they take in its tail.", "The rest of the states lies in shells that aren't named, such as most elements' outer s, or in no orbital, as between the atoms. Most metals' empty p shells aren't projected on, so their neighbours' counts and shares take in part of that weight.", "The d shell of Er is wide enough to take in part of the neighbours' states, so its weight in the filled states and at the Fermi level can be too high.", "These states are calculated without spin–orbit coupling, which would split Pb 6p.", "The remaining notes are on the crystal's structure and ground state.", "Er is calculated as trivalent, with its 4f electrons held in the core, so their moment and levels are left out. Its PAW file is pslibrary's, regenerated with an added f projector that was set by agreement with VASP.", "The ground state's values with spin–orbit coupling are our DFT code's without it, plus the changes that VASP finds in r²SCAN, since our DFT code can't add it with our PAW files that hold 4f electrons in the core."], "structure": {"cell": {"a": 7.789, "c": 3.572}, "sites": [["Er", "4g", 0.1714, 0.6714, 0], ["Pd", "4h", 0.3744, 0.8744, 0.5], ["Pb", "2b", 0, 0, 0.5]], "relaxed_in": "r²SCAN", "starting_structure": "a measured one from the Crystallography Open Database"}, "values": {"filled_shells": {"Er 5d": {"electrons_per_atom": 2.0, "centre_eV": -2.62, "lower_mark_eV": -5.5, "upper_mark_eV": -0.4}, "Pd 4d": {"electrons_per_atom": 9.3, "centre_eV": -3.49, "lower_mark_eV": -4.4, "upper_mark_eV": -2.3}, "Pb 6s": {"electrons_per_atom": 1.5, "centre_eV": -8.96, "lower_mark_eV": -10.0, "upper_mark_eV": -4.3}, "Pb 6p": {"electrons_per_atom": 2.9, "centre_eV": -2.64, "lower_mark_eV": -4.9, "upper_mark_eV": -0.6}}, "states_at_the_fermi_level_per_eV_per_atom": 0.53, "mean_states_per_eV_per_atom_in_ranges_from_the_fermi_level": {"−1.5 to 0 eV": 0.45, "−0.3 to 0 eV": 0.46, "0 to 0.3 eV": 0.52, "0 to 1.5 eV": 0.44}, "shares_at_the_fermi_level_percent": {"Er 5d": 53, "Pb 6p": 16, "Pd 4d": 11, "Pb 6s": 1, "the rest": 19}, "states_at_the_fermi_level_per_eV_per_atom_of_its_element": {"Er 5d": 0.7, "Pd 4d": 0.14, "Pb 6s": 0.03, "Pb 6p": 0.43}}, "ground_state": {"method": "r²SCAN", "program": "our DFT code", "energy_above_hull_meV_per_atom": 0, "magnetic_order_without_4f_moments": "none"}, "notes_on_the_results": {"notes": ["Within 1.5 eV of the Fermi level the density of states, per eV and atom and averaged over about 0.1 eV, is highest (0.57) at +0.40 eV. Within 1.5 eV of the Fermi level it is lowest (0.33) at −0.40 eV."]}, "run_times": {"this_property": ["Our DFT code, r²SCAN single point with density of states (10 atoms, 250 k-points, 1,458-point k-mesh for the density of states): 24 s on 16 vCPUs (AMD EPYC)."]}}